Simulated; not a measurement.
{"property": "XPS core-level shifts at a defect", "host": "4H-SiC", "formula": "SiC", "space_group": "P6_3mc", "defect": "a vacancy of Si next to an interstitial H", "symbol": "v_Si–H_i(-3)", "charge": -3, "series": ["Core-level shifts of the host's atoms around an interstitial guest next to a vacancy of Si in 4H-SiC"], "method": "Every value is calculated by DFT, and not measured, in the plane-wave PAW program VASP 6.6.1. The cell has 160 sites, on a lattice from r²SCAN in our DFT code, with one mean-value k-point, a cutoff of 410 eV and the PAW files C, H and Si_GW. The start is the lowest state of this charge in an earlier search of many sites, shapes and spins, in r²SCAN and HSE06. Its relaxation is in the meta-GGA r²SCAN, as a closed shell. That state's bonds, charges and core levels are used to choose at most three atoms, within 5.5 Å of the defect. On that structure, r²SCAN, the screened hybrid HSE06 and the GGA PBEsol give each one's binding energy as the difference of two total energies (ΔSCF), without and with a whole core hole. Its electron leaves the cell, the valence electrons relax, and the atoms and the other core electrons are held. The hole has no spin, and there is no spin–orbit coupling. Such an energy holds a constant of the PAW file, so only its shift is given, from a reference in the same supercell. Our own code aligns each cell with the perfect one by its far atoms' core levels, and takes out the potential of a charged defect's images, as Kumagai and Oba's point charges (Phys. Rev. B 89, 195205) in the crystal's calculated static permittivity. Bader charges are from critic2, with the smooth valence density summed in the whole density's basins, so they can differ from all-electron ones. The warm-ups start from neutral atoms' density, which in a charged cell draws a harmless warning from VASP's mixer (BRMIX).", "definitions": "A positive shift is to a higher binding energy. It's that between two peaks of one sample, with one Fermi level, in the limit of few defects. A defect that moves the Fermi level also moves all the peaks together, which isn't counted. A charged defect's own potential is counted, with no screening by free carriers or by a nearby defect of the other sign. The initial-state part is from the Kohn–Sham core level in the ground state, and the screening part is the rest, which is negative where the electrons screen the hole better than at the reference. The final state is the one that an SCF with a closed shell reached, and there are no satellites, widths or intensities. Few atoms lie beside a dilute defect, so a shift doesn't show that its peak could be seen. A small v is a vacancy.", "lab_check": "This method missed its lab check, whose mark was a mean miss of 25%. On 36 shifts of a host's atom with one or two known bonds changed, r²SCAN's mean miss was 0.63 eV, or 56% of the measured shifts' mean size (59% in HSE06 and 52% in PBEsol). Of the 34 that were measured at 0.3 eV or more, it gave 33 the right sign and 1 almost no shift, but it gave the smaller shift of Si–H in silicon the wrong sign. All are lines of O, C, Si, Ge or As, so no metal's line was checked, and none was measured at a lone defect in a bulk crystal. They are of the same bond at a surface, at an interface or in a film, where its strain, screening and charge differ. Our shift was too large in 13 of the 14 where our defect was charged (mostly O–H), and too small in 15 of the 22 where it was neutral. On 6 shifts between two forms of a guest, mostly in heavily doped or implanted samples, r²SCAN's mean miss was 2.55 eV (89%), with every sign right. Most of that miss is from two shifts in SiO₂ between forms of opposite charge, which it made about 2.5 times too large.", "known_error": "In our tests in r²SCAN, a cell about twice as large moved 35 shifts at 16 charged defects by a mean 0.02 eV (1.5% of their mean size) and at most 0.08, and 12 shifts at 6 neutral ones by a mean 0.04 eV (6%) and at most 0.15, at a deep defect in silicon. A cutoff of 600 eV with harder PAW files for the light elements moved 20 shifts by a mean 0.01 eV (0.7%). Like atoms' core levels in the perfect cells differ by up to 0.04 eV, and mostly by under 0.01, so a shift of under 0.1 eV means little. Searching 61 defects again, with three times the random moves, found a lower state at 7 of their 183 stable charges (4%).", "notes": ["H has no core level.", "In our tests on a few gas molecules, the frozen core of this PAW file for Si made Si 2p shifts about 10% larger than all-electron ΔSCF's in PySCF with bonds to F or Cl, and about 20% with bonds to O."], "lines": [{"line": "C 1s", "atom": "C2", "which": "a C that is bonded to H, and is on or near a site of its own, 1.1 Å from the nearest part of the defect", "neighbours_in_r²SCAN": "1 H at 1.10 Å and 3 Si at 1.85 to 1.87 Å", "Bader_charge_in_r²SCAN_e": -2.23, "against": "the line of C on the same kind of site in the perfect crystal", "shift_eV": {"r²SCAN": -1.33, "HSE06": -1.39, "PBEsol": -1.35}, "shift_from_the_mean_line_of_all_its_sites_eV": {"r²SCAN": -1.35, "HSE06": -1.41, "PBEsol": -1.38}, "agreement_between_methods": "The three methods agree on the sign. They span 0.06 eV, or 4% of their mean size.", "parts_in_r²SCAN_eV": {"initial_state": -1.56, "screening": 0.23}, "alignment_and_images_included_in_r²SCAN_eV": -1.1, "reference_sites_in_r²SCAN": [{"is_this_atom's": true, "share": 0.5, "neighbours": "4 Si at 1.88 to 1.90 Å", "Bader_charge_e": -2.73, "shift_from_the_mean_eV": -0.03}, {"share": 0.5, "neighbours": "4 Si at 1.89 Å", "Bader_charge_e": -2.73, "shift_from_the_mean_eV": 0.03}]}, {"line": "C 1s", "atom": "C4", "which": "of the C at and around the defect, the one with the largest initial-state shift, which is on or near a site of its own, 2.1 Å from the nearest part of the defect", "neighbours_in_r²SCAN": "3 Si at 1.77 to 1.78 Å", "Bader_charge_in_r²SCAN_e": -2.65, "against": "the line of C on the same kind of site in the perfect crystal", "shift_eV": {"r²SCAN": -2.97, "HSE06": -3.01, "PBEsol": -2.82}, "shift_from_the_mean_line_of_all_its_sites_eV": {"r²SCAN": -3.0, "HSE06": -3.04, "PBEsol": -2.84}, "agreement_between_methods": "The three methods agree on the sign. They span 0.19 eV, or 6% of their mean size.", "parts_in_r²SCAN_eV": {"initial_state": -2.83, "screening": -0.14}, "alignment_and_images_included_in_r²SCAN_eV": -1.08, "reference_sites_in_r²SCAN": [{"is_this_atom's": true, "share": 0.5, "neighbours": "4 Si at 1.88 to 1.90 Å", "Bader_charge_e": -2.73, "shift_from_the_mean_eV": -0.03}, {"share": 0.5, "neighbours": "4 Si at 1.89 Å", "Bader_charge_e": -2.73, "shift_from_the_mean_eV": 0.03}]}, {"line": "Si 2p", "atom": "Si17", "which": "of the Si at and around the defect, the one with the largest initial-state shift, which is on or near a site of its own, 3.0 Å from the nearest part of the defect", "neighbours_in_r²SCAN": "4 C at 1.78 to 1.91 Å", "Bader_charge_in_r²SCAN_e": 2.73, "against": "the line of Si on the same kind of site in the perfect crystal", "shift_eV": {"r²SCAN": -1.58, "HSE06": -1.59, "PBEsol": -1.53}, "shift_from_the_mean_line_of_all_its_sites_eV": {"r²SCAN": -1.56, "HSE06": -1.57, "PBEsol": -1.51}, "agreement_between_methods": "The three methods agree on the sign. They span 0.06 eV, or 4% of their mean size.", "parts_in_r²SCAN_eV": {"initial_state": -1.57, "screening": -0.01}, "alignment_and_images_included_in_r²SCAN_eV": -1.05, "reference_sites_in_r²SCAN": [{"share": 0.5, "neighbours": "4 C at 1.88 to 1.89 Å", "Bader_charge_e": 2.74, "shift_from_the_mean_eV": -0.02}, {"is_this_atom's": true, "share": 0.5, "neighbours": "4 C at 1.89 to 1.90 Å", "Bader_charge_e": 2.73, "shift_from_the_mean_eV": 0.02}]}], "structure_in_r²SCAN": {"shape": "One H lies between the sites, with 1 C at 1.10 Å. A 4-fold site of Si is empty, 0.87 Å from the H. The empty site of Si is of kind 1 of 2, which has 4 C at 1.88 to 1.89 Å in the perfect crystal.", "largest_force_eV_per_Å": 0.03, "triplet_above_the_closed_shell_at_this_structure_and_k_point_eV": 1.64, "nearest_and_most_shifted_atoms": {"columns": "atom, x, y and z (Å from the defect's middle), Bader charge (e), and initial-state shift (eV; C 1s and Si 2p) from its own site in the perfect crystal, or for one of the defect's own atoms from its reference", "rows": ["H1 -0.004 -0.409 -0.142 +0.18 –", "C2 0.003 -1.447 -0.515 -2.23 -1.56", "C3 0.005 0.401 2.203 -2.64 -2.68", "C4 -1.695 1.379 -0.555 -2.65 -2.83", "C5 1.707 1.381 -0.555 -2.65 -2.81", "Si6 -1.534 -2.247 0.141 +2.74 -1.09", "Si7 1.542 -2.240 0.143 +2.74 -1.12", "Si8 0.005 -1.356 -2.379 +2.73 -1.12", "C9 0.004 0.412 -3.008 -2.73 -1.23", "Si10 -1.531 3.018 0.121 +2.75 -1.52", "Si11 1.540 3.019 0.122 +2.75 -1.53", "Si12 0.003 2.135 2.637 +2.73 -1.48", "Si13 -3.039 0.440 0.123 +2.75 -1.51", "Si14 -1.543 1.301 -2.324 +2.73 -1.57", "Si15 3.049 0.440 0.126 +2.75 -1.52", "Si16 -1.498 -0.451 2.649 +2.73 -1.46", "Si17 1.553 1.301 -2.325 +2.73 -1.57"]}, "primitive_cell_Å": ["3.0779 0.0000 0.0000", "-1.5390 2.6655 0.0000", "0.0000 0.0000 10.0772"], "supercell_matrix": [[0, 4, 0], [2, -1, -1], [-5, -2, 0]], "nearest_image_Å": 12.3}, "run_times": ["r²SCAN relaxation in VASP, with core levels and a triplet's single point (160 atoms): 403 s on 16 vCPUs (Intel Xeon).", "r²SCAN relaxation of the perfect cell in VASP, with core levels and Bader charges (160 atoms): 369 s on 16 vCPUs (AMD EPYC).", "r²SCAN single point in VASP, and its Bader charges in critic2, 2 runs (160 atoms): 228 to 274 s each on 16 vCPUs (AMD EPYC).", "r²SCAN single points without a core hole and with each, in VASP, from a semilocal warm-up, 3 runs (160 atoms): 379 to 752 s each on 16 vCPUs (AMD EPYC).", "HSE06 single point without a core hole, in VASP, from a semilocal warm-up, 2 runs (160 atoms): 525 to 651 s each on 16 vCPUs (AMD EPYC).", "HSE06 single point with a core hole, in VASP, from a semilocal warm-up, 7 runs (160 atoms): 380 to 755 s each on 16 vCPUs (AMD EPYC, Intel Xeon).", "PBEsol single points without a core hole and with each, in VASP, from a semilocal warm-up, 3 runs (160 atoms): 191 to 322 s each on 16 vCPUs (AMD EPYC).", "PBEsol single point without a core hole, in VASP, from a semilocal warm-up (160 atoms): 72 s on 16 vCPUs (AMD EPYC)."]}